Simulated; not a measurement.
{"formula": "Pd8AgGa2", "space_group": "C2/m", "property": "orbital make-up of the electronic states", "method": {"name": "r²SCAN, with Löwdin's projections of the states", "program": "our DFT code", "known_error": "In our tests on 61 crystals, our DFT code and VASP agreed within 0.05 eV on a centre and 1 point on a share nine times in ten, but another choice of orbitals often changes a share by 10 to 60% of itself, and typically moves a centre by 0.1 eV, or by 0.3 for an early metal's d and 0.7 for a metal's p."}, "notes": ["Our DFT code projects the states on free atoms' orbitals, made orthogonal by Löwdin's method, and our own script averages over energy, so counts and shares are approximate.", "A shell's centre is the mean energy of the middle 80% of its filled states, over all its element's atoms, and its marks are the means around their 10% and 90% points. Its count includes its share of the bonds, so a formally empty shell has one too.", "Energies are from the Fermi level, and states are counted down to −12 eV, or −17 for Ga 4s and Ga 4p. A shell may have gaps between its marks, so its centre is a mean and needn't be a level. Weight in a distant band can pull a mark far out, and the centre too.", "Densities of states are of both spins, and are converged to about 5%, except beside narrow peaks and in dips. Those at the Fermi level are averaged over about 0.1 eV, so beside a steep edge they take in its tail.", "The rest of the states lies in shells that aren't named, such as most elements' outer s, or in no orbital, as between the atoms. Most metals' empty p shells aren't projected on, so their neighbours' counts and shares take in part of that weight."], "structure": {"cell": {"a": 17.477, "b": 2.869, "c": 6.873, "beta": 104.61}, "sites": [["Pd", "4i", 0.0947, 0, 0.7246], ["Pd", "4i", 0.1801, 0, 0.4394], ["Pd", "4i", 0.3425, 0, 0.922], ["Pd", "4i", 0.4552, 0, 0.6394], ["Ag", "2a", 0, 0, 0], ["Ga", "4i", 0.2816, 0, 0.2302]], "relaxed_in": "r²SCAN", "starting_structure": "a calculated one from the Alexandria database"}, "values": {"filled_shells": {"Pd 4d": {"electrons_per_atom": 9.3, "centre_eV": -2.63, "lower_mark_eV": -4.7, "upper_mark_eV": -0.8}, "Ag 4d": {"electrons_per_atom": 9.8, "centre_eV": -4.19, "lower_mark_eV": -5.2, "upper_mark_eV": -2.2}, "Ga 4s": {"electrons_per_atom": 1.1, "centre_eV": -7.14, "lower_mark_eV": -9.3, "upper_mark_eV": -2.0}, "Ga 4p": {"electrons_per_atom": 2.0, "centre_eV": -4.09, "lower_mark_eV": -7.3, "upper_mark_eV": -1.1}}, "states_at_the_fermi_level_per_eV_per_atom": 0.43, "mean_states_per_eV_per_atom_in_ranges_from_the_fermi_level": {"−1.5 to 0 eV": 1.24, "−0.3 to 0 eV": 0.6, "0 to 0.3 eV": 0.39, "0 to 1.5 eV": 0.33}, "shares_at_the_fermi_level_percent": {"Pd 4d": 72, "Ga 4p": 9, "Ga 4s": 4, "Ag 4d": 1, "the rest": 14}, "states_at_the_fermi_level_per_eV_per_atom_of_its_element": {"Pd 4d": 0.42, "Ag 4d": 0.054, "Ga 4s": 0.097, "Ga 4p": 0.21}}, "ground_state": {"method": "r²SCAN", "program": "our DFT code", "energy_above_hull_meV_per_atom": 60, "magnetic_order": "none"}, "notes_on_the_results": {"notes": ["Within 1.5 eV of the Fermi level the density of states, per eV and atom and averaged over about 0.1 eV, is highest (1.57) at −1.25 eV. Within 1.5 eV of the Fermi level it is lowest (0.27) at +1.15 eV."]}, "run_times": {"this_property": ["Our DFT code, r²SCAN single point with density of states (11 atoms, 1,014 k-points, 5,290-point k-mesh for the density of states): 3.3 min on 16 vCPUs (Intel Xeon)."]}}